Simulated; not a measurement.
{"formula": "Y3Ni2Ga9", "space_group": "Immm", "property": "optical response and colour of a metal", "method": {"name": "r²SCAN", "program": "dft", "known_error": "In our tests on 21 metals, its reflectance near 633 nm missed the measured one by 4 percentage points in the median, but by 19 to 28 in copper, TiN and AuAl₂, and in an earlier test by 38 in VN."}, "notes": ["The spectrum is that of independent particles, without local fields or spin–orbit coupling. The free electrons' damping isn't calculated, but taken as 0.1 eV. The transitions between bands are smeared by 0.1 eV, and their lifetimes, which would smooth peaks and dips, are left out.", "A reflectance is a flat surface's at normal incidence, and the colour is that of its mirror reflection in daylight. They and ε are means over polarisations. The film is free-standing and has that mean ε, and the sunlight is AM1.5G. The sphere is far smaller than the wavelength, and a value for a range is a mean over photon energy.", "The lowest plasmon is taken as the first energy at which ε₁ rises through zero with an ε₂ under 2, or under 5 if that zero is sharp. The strongest peak of energy loss can lie far higher. Over 8 eV ε₁ often grazes zero, so the plasmon can be many eV wide, and another zero could have counted. Its energy hasn't been tested against measurement."], "structure": {"cell": {"a": 4.128, "b": 9.762, "c": 12.067}, "sites": [["Y", "2a", 0, 0, 0], ["Y", "4i", 0, 0, 0.3194], ["Ni", "4h", 0, 0.2222, 0.5], ["Ga", "2d", 0.5, 0, 0.5], ["Ga", "8l", 0, 0.2799, 0.1237], ["Ga", "8l", 0, 0.3691, 0.3381]], "relaxed_in": "r²SCAN", "starting_structure": "a calculated one from the Alexandria database"}, "values": {"unscreened_plasma_energy_of_free_electrons_eV": 4.0, "least_unscreened_plasma_energy_over_polarisations_eV": 2.69, "polarisation_of_plasmon_and_onset": "along b", "lowest_plasmon_eV": 14.47, "interband_onset_eV": null, "reflectance_percent": {"450 nm": 53, "550 nm": 55, "633 nm": 55, "650 nm": 55}, "permittivity_at_633_nm": {"ε1": 5.6, "ε2": 25}, "interband_ε2": {"0.5 eV": 42, "0.75 eV": 35, "1 eV": 33, "1.25 eV": 34, "1.5 eV": 27, "2 eV": 25, "3 eV": 18, "5 eV": 10}, "colour_CIELAB": {"L*": 79, "a*": 0, "b*": 2, "C*": 2}, "sunlight_absorbed_by_an_opaque_piece_percent": 42, "daylight_through_a_10_nm_film_percent": 18, "width_of_hyperbolic_range_eV": 0.0, "absorption_of_a_small_sphere_in_water_um2_per_um3": {"400 to 700 nm": 12, "700 to 1350 nm": 4.5}, "mean_interband_ε2_from_800_to_2500_nm": 34}, "ground_state": {"method": "r²SCAN", "program": "dft", "energy_above_hull_meV_per_atom": 30, "magnetic_order": "none"}, "notes_on_the_results": {"notes": ["The free electrons' plasma energy is 4.00 eV (4.4 along a, 4.6 along b and 2.7 along c). The plasmon is given for light polarised along b, where the crystal conducts best. That polarisation's ε₁ first rises through zero at 1.12 eV, but with an ε₂ of 38 that is too damped to count as a plasmon. The lowest zero that is sharp, or has little loss, is the plasmon at 14.47 eV.", "For light polarised along b, the ε₂ of the transitions between bands is already over 1 at 0.3 eV, the lowest energy that is looked at, so no onset is given. A clear window, in which it stays under 1 just above the plasmon, is looked for only where the plasmon lies under 5 eV.", "At 633 nm, by axis, ε is 6.2 + 23i along a, −2.9 + 18i along b and 14 + 33i along c. Depending on the polarisation, it reflects 52% along a, 55% along b and 57% along c, a contrast of 5 points.", "The absorption of a small sphere of it in water has no strong, clear peak between 0.5 and 5 eV, but rises to 51 μm² per μm³ by 5 eV. The sphere's plasmon needs ε₁ near −3.5 and a small ε₂.", "From 1.25 eV to 3.31 eV, ε₁ is negative for one polarisation and positive for another, and that is the widest of several such stretches. But to count as hyperbolic it has to be larger in size than ε₂ in both, and no such range is 0.05 eV wide. Within that stretch it comes nearest at 1.72 eV, where ε is 7.6 + 23i along a, −9.6 + 22i along b and 11 + 25i along c."]}, "run_times": {"this_property": ["r²SCAN single point with independent-particle optics (14 atoms, 288 k-points, 144-point k-mesh for the optics, 192 bands, k·p interpolation between the k-points): 2.2 min on 4 vCPUs (AMD EPYC)."]}}